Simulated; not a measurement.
{"formula": "SnO2", "space_group": "P4_2/mnm", "property": "point defect", "of": {"defect": "Br on O's site"}, "method": {"name": "HSE06 supercell at one k-point, with the atoms relaxed from where r²SCAN left them after a search in PBEsol, and corrected for its size, with r²SCAN's changes of energy in a larger supercell of 144 atoms", "program": "VASP 6.6.1, with our DFT code for the band gap and the permittivities, and pydefect 0.10.1 for the correction", "known_error": "This sort of defect wasn't checked systematically, but donors' levels deeper than 0.1 eV were 0.3 eV from measured ones on average, and anion vacancies' 0.5 eV; those tests had no larger supercell and no relaxation in the hybrid. This method failed a later check on impurities of many sorts, though it would have passed without the cases in Ge. It missed 11 of 52 measured levels, and we allowed at most a fifth. With each missed one put at a band edge, it was off by 17% of the gap on average, and a guess of mid-gap by 24%. That leaves out 54 more, which it hadn't settled or hadn't been run for. Of the 33 in hosts other than Ge it missed 2, and was off by 9%, against that guess's 24%."}, "notes": ["Charges from +1 to −1 were calculated, in a supercell of 72 atoms whose images lie 9.5 Å apart. There, at one mean-value k-point, away from Γ, VASP relaxed ten defect structures with PBEsol, and then, with r²SCAN, the best at each charge that the defect held. A relaxation stops, often at its first step in the second functional, once it is predicted to gain under 4 meV more in the first or 8 meV in the second, and that gain is counted. One that runs out of steps may have up to 50 meV left. The size correction (after Kumagai and Oba) uses a static permittivity of 9.6 to 11.9 by axis.", "Only the nearest neighbours are listed, so longer bonds may be left out.", "The remaining notes are on the crystal's structure and ground state.", "The gap of an oxide of Zn, Cd, In or tetravalent Sn in r²SCAN is often half the real one."], "caution": "Some of these results are doubtful; see the notes after them.", "structure": {"cell": {"a": 4.76, "c": 3.201}, "sites": [["Sn", "2a", 0, 0, 0], ["O", "4f", 0.3059, 0.3059, 0]], "relaxed_in": "r²SCAN", "starting_structure": "a measured one from the Crystallography Open Database"}, "values": {"host_band_gap_eV": 2.84, "stable_charges": [1, 0], "further_charges_may_be_stable": true, "transition_levels": [{"charges": "+1/0", "above_valence_band_eV": 2.81, "below_conduction_band_eV": 0.03, "kind": "shallow donor"}]}, "ground_state": {"method": "r²SCAN", "program": "our DFT code", "energy_above_hull_meV_per_atom": 0, "magnetic_order": "none"}, "notes_on_the_results": {"notes": ["VASP then relaxed the perfect cell and two of the defect's structures in HSE06, on the same lattice. The perfect cell's atoms hardly moved. The valence-band top is the perfect cell's highest level, moved by r²SCAN's step from its k-point to the true top, and the gap of 2.8 eV is HSE06's by our DFT code. These values leave out spin–orbit coupling, which hardly changes the ground state's gap.", "With r²SCAN, VASP also relaxed the states that are stable or nearly so in a larger supercell, of 144 atoms whose images lie 13.5 Å apart, and corrected them likewise. That changed their energies by −0.05 eV at +1. HSE06 wasn't run in that cell, and its energies at those charges are given the same changes.", "As the Fermi level rises through the gap, the defect's charge goes from +1 to 0. (+1/0) is shallow: no deeper state of its electron was found, and a hydrogen-like model with a calculated band mass of 0.22 free-electron masses binds it by roughly 0.025 eV. No negative state was found to be stable in the gap.", "Counting from the valence-band top, the study from r²SCAN's energies, in the same gap, has (+1/0) shallow, about 0.025 eV from the conduction-band bottom by a hydrogen-like model.", "At a charge of +1, it has 3 Sn at 2.41 to 2.48 Å and 5 O at 2.78 to 2.83 Å, where O had 3 Sn at 2.06 Å and 5 O at 2.61 to 2.92 Å, and lies 0.5 Å off the site.", "In HSE06 some of the charge is in a band at a charge of 0, so that state is left out.", "The defect's own relaxation in HSE06 gained 0.01 eV at +1.", "At a charge of −1 the extra electrons spread widely from each of the search's usual starting structures that settled in PBEsol, whose conduction band lies too low. So four distorted starting structures were relaxed again at a k-point where that band lies 1.65 eV higher. None gave a settled structure with those electrons localised in the gap. A DX centre isn't ruled out.", "These further numbers aren't settled. A state at a charge of 0 isn't counted, since some of the charge is in a band. If it is counted, then by HSE06's own states, at +1 and 0, (+1/0) lies 0.74 eV inside the conduction band. The energy of so spread an electron depends on the cell. At its one k-point, the perfect crystal's lowest empty level lies 1.02 eV above the conduction-band bottom, and the electron gains up to 0.15 eV by exchange with itself.", "A shallow level's depth isn't the hybrid's own, since the model takes its mass and permittivity from the study in r²SCAN. HSE06 often makes so wide a gap too narrow, by a few tenths of an eV or, in the widest, by over 2 eV, so levels may lie further from one edge or both than is given, and one just inside the true gap may be missed.", "The functionals r²SCAN, HSE06 and DD-RSH-CAM agree that this defect can turn positive (a donor level), and that it is stable at a charge of +1 and 0. A level counts here however deep it is, and needn't dope the crystal. Further charges may be stable in each. The one level that can be compared is (+1/0): r²SCAN, HSE06 and DD-RSH-CAM make it shallow by the same hydrogen-like model, and differ by under 1% of the gap. These results aren't independent: each hybrid starts from r²SCAN's structures and spins and tries no other charge, and r²SCAN takes HSE06's band edges."]}, "run_times": {"this_property": ["Our DFT code, r²SCAN single point (6 atoms, 175 k-points): 2 s on 4 vCPUs (AMD EPYC).", "Our DFT code, HSE06 single point (6 atoms, 175 k-points): 9 s on 16 vCPUs (AMD EPYC).", "Our DFT code, r²SCAN single point with band energies (6 atoms, 250 k-points, bands at 4 k-points): 5 s on 4 vCPUs (AMD EPYC).", "Our DFT code, r²SCAN DFPT Γ-point phonons, permittivity and Born charges with their ground state (6 atoms, 192 k-points, further k-points of its own for the field's response): 4 s on one H100 GPU.", "pydefect, finite-size charge corrections, 11 runs: 2 to 3 s each on 4 vCPUs, summing to 24 s.", "Its runs, timed or not, include those on the perfect crystal, and the semilocal search for the defect's structures."]}}